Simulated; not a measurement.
{"formula": "Y3Au3Sb4", "space_group": "I-43d", "property": "spin–orbit splittings at the band edges", "method": {"name": "r²SCAN with spin–orbit coupling", "program": "dft", "known_error": "In our tests on 11 semiconductors with no atom heavier than tellurium, r²SCAN's split-off energies were typically 5% under the measured ones (in Carrier and Wei, arXiv:cond-mat/0403409), while its gaps are usually too narrow, and its spin splittings have had only one test against measurement (Sakano et al., arXiv:1205.3005)."}, "notes": ["The bands, and so the gap, were made self-consistent with spin–orbit coupling, with no atom moved.", "The ground state's gap with the coupling is from another run, whose band edges were sought in another way.", "Coordinates of k are in the reciprocal axes of the conventional cell."], "caution": "The crystal's structure or ground state is in some doubt; see the notes after the results.", "values": {"r²SCAN_gap_without_the_coupling_eV": 0.79, "r²SCAN_gap_with_the_coupling_eV": 0.69, "valence_top_at": "near k = (0.28, 0.01, 0.01)", "conduction_bottom_at": "Γ", "valence_spin_splitting_meV": 2, "conduction_spin_splitting_meV": 0}, "structure": {"cell": {"a": 9.908}, "sites": [["Y", "12a", 0.375, 0, 0.25], ["Au", "12b", 0.875, 0, 0.25], ["Sb", "16c", 0.0867, 0.0867, 0.0867]], "relaxed_in": "r²SCAN", "starting_structure": "a measured one from the Crystallography Open Database"}, "ground_state": {"method": "r²SCAN", "program": "dft", "energy_above_hull_meV_per_atom": 0, "magnetic_order": "none"}, "notes_on_the_results": {"notes": ["Without the coupling, neither edge is a threefold level that lies clear of the other bands, so no split-off energy is given.", "Spins at the valence edge: the band's two branches lie 2.4 meV apart. The edge lies 0.181 Å⁻¹ from Γ, where time reversal makes them meet, and 87 meV higher than the band there. That is more than the splitting, so the edge has been moved by something else, and no linear coefficient describes it.", "Spins at the conduction edge: the band's two branches lie within 1 meV of each other. At Γ the level is fourfold, or nearly, so no one linear coefficient describes it. In the directions that were tried, a step of 0.004 Å⁻¹ parts the two levels nearest the gap as an α of up to 0.07 eV Å would, which doesn't count.", "The remaining notes are on the crystal's structure and ground state.", "Without spin–orbit coupling, a narrow gap in r²SCAN of a compound of Sb, Te, Hg or Tl can be too wide as well as too narrow."]}, "run_times": {"this_property": ["r²SCAN+SOC single point with band energies (20 atoms, 32 k-points, with a search for the band edges over many further k-points): 90 s on 16 vCPUs (AMD EPYC)."]}}